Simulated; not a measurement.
{"formula": "Li3AlF6", "space_group": "Pna2_1", "property": "electric field gradients and quadrupole couplings", "method": {"name": "r²SCAN", "program": "dft", "known_error": "In our tests on 74 crystals, 83 quadrupole couplings of various elements lay typically 10% from the measured ones, and within 25% four times in five, though small ones can be far off."}, "notes": ["The gradients are for atoms at rest. Vzz is the tensor's principal value of largest size. A coupling is the size of eQVzz/h, for the isotope's tabulated quadrupole moment Q (Stone, IAEA, INDC(NDS)-0833, 2021). A site's number counts its element's sites in the structure's order.", "The remaining notes are on the crystal's structure and ground state.", "The gap of a halide in r²SCAN is typically 25 to 35% too narrow, by our tests."], "structure": {"cell": {"a": 9.433, "b": 8.188, "c": 4.853}, "sites": [["Li", "4a", 0.1041, 0.0474, 0], ["Li", "4a", 0.1253, 0.6452, 0.4892], ["Li", "4a", 0.1464, 0.4517, 0.994], ["Al", "4a", 0.1285, 0.2597, 0.496], ["F", "4a", 0.0127, 0.4101, 0.6645], ["F", "4a", 0.0241, 0.257, 0.1847], ["F", "4a", 0.0279, 0.0971, 0.6445], ["F", "4a", 0.2255, 0.4334, 0.356], ["F", "4a", 0.237, 0.2659, 0.8009], ["F", "4a", 0.2458, 0.1173, 0.3221]], "relaxed_in": "r²SCAN", "starting_structure": "a calculated one from the Materials Project"}, "values": {"sites": {"Li1": {"Vzz_1e21_V_per_m2": 0.028, "asymmetry": 0.19, "isotope": "7Li", "quadrupole_coupling_size_MHz": 0.027, "highest_NQR_line_MHz": 0.014}, "Li2": {"Vzz_1e21_V_per_m2": -0.091, "asymmetry": 0.42, "isotope": "7Li", "quadrupole_coupling_size_MHz": 0.088, "highest_NQR_line_MHz": 0.045}, "Li3": {"Vzz_1e21_V_per_m2": 0.015, "asymmetry": 0.22, "isotope": "7Li", "quadrupole_coupling_size_MHz": 0.015, "highest_NQR_line_MHz": 0.008}, "Al": {"Vzz_1e21_V_per_m2": 0.53, "asymmetry": 0.24, "Vzz_axis": "at 86° to its shortest bond (to F)", "isotope": "27Al", "quadrupole_coupling_size_MHz": 1.87, "highest_NQR_line_MHz": 0.556}, "F1": {"Vzz_1e21_V_per_m2": 5.13, "asymmetry": 0.24}, "F2": {"Vzz_1e21_V_per_m2": 6.21, "asymmetry": 0.27}, "F3": {"Vzz_1e21_V_per_m2": 6.32, "asymmetry": 0.5}, "F4": {"Vzz_1e21_V_per_m2": 5.47, "asymmetry": 0.25}, "F5": {"Vzz_1e21_V_per_m2": 6.24, "asymmetry": 0.39}, "F6": {"Vzz_1e21_V_per_m2": 6.06, "asymmetry": 0.3}}}, "ground_state": {"method": "r²SCAN", "program": "dft", "energy_above_hull_meV_per_atom": 0, "magnetic_order": "none"}, "notes_on_the_results": {"notes": ["By Löwdin's projections, Al's p orbital along the axis of Vzz holds 0.37 electrons, and the two across it 0.38 each on average. These counts move charge from anions to cations, so they compare only between sites with like neighbours, and to about 0.03 electron. In our tests an imbalance of under 0.2 electron followed the gradient poorly."]}, "run_times": {"this_property": ["r²SCAN single point with electric field gradients (40 atoms, 108 k-points): 13 s on 16 vCPUs (AMD EPYC).", "r²SCAN single point (40 atoms, 108 k-points): 22 s on 16 vCPUs (AMD EPYC).", "Together these used 9.3 vCPU-minutes."]}}